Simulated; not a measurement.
{"formula": "BaSr3Sb3", "space_group": "P2_13", "property": "Mössbauer parameters", "of": {"nucleus": "121Sb"}, "method": {"name": "r²SCAN+rVV10", "program": "dft", "known_error": "In our tests its isomer shifts missed 16 measured ones by 0.5 mm/s on average, and its quadrupole couplings missed 83 measured ones of various elements, three of them Sb's, by 10% in the median."}, "notes": ["The parameters are for atoms at rest. Velocities are for the γ ray of 37.13 keV. The coupling is eQVzz, for the ground level's tabulated quadrupole moment Q of −543 mb (Stone, IAEA, INDC(NDS)-0833, 2021).", "The isomer shift is against InSb, from the density at the nucleus by a straight line that is fitted to the measured shifts of 16 sites. In our tests that line put InSb itself at +0.47 mm/s, and not at zero. How well it ranks similar crystals hasn't been tested.", "Spin–orbit coupling is left out, which can move the gradients at and beside Sb. In our tests it moved some heavy elements' by next to nothing, and Bi's in Bi₂Se₃ by over half."], "caution": "The crystal's structure or ground state is in some doubt; see the notes after the results.", "structure": {"cell": {"a": 10.077}, "sites": [["Ba", "4a", 0.3228, 0.3228, 0.3228], ["Sr", "4a", 0.0723, 0.0723, 0.0723], ["Sr", "4a", 0.5722, 0.5722, 0.5722], ["Sr", "4a", 0.825, 0.825, 0.825], ["Sb", "12b", 0.0053, 0.75, 0.1304]], "relaxed_in": "r²SCAN+rVV10", "starting_structure": "a calculated one from the Alexandria database"}, "values": {"sites": {"Sb": {"isomer_shift_mm_per_s": 0.9, "quadrupole_coupling_mm_per_s": -2.08, "Vzz_1e21_V_per_m2": 4.75, "asymmetry": 0.51, "Vzz_axis": "at 67° to its shortest bond (to Sr)"}}}, "ground_state": {"method": "r²SCAN+rVV10", "program": "dft", "energy_above_hull_meV_per_atom": 50, "magnetic_order": "none"}, "notes_on_the_results": {"notes": ["By Löwdin's projections, Sb's valence shell holds 1.50 s and 3.90 p electrons, of which the p orbital along the axis of Vzz holds 1.29 electrons, and the two across it 1.31 each on average. These counts move charge from anions to cations, so they compare only between sites with like neighbours, and to about 0.03 electron. In our tests an imbalance of under 0.2 electron followed the gradient poorly. In a few test crystals an s electron was worth about −19 mm/s of shift, and a p electron +1.", "The remaining notes are on the crystal's structure and ground state.", "The ground state's Fermi level lies about 0.5 eV below a gap of about 1.5 eV, with 4 holes between them for every 28 atoms.", "Spin–orbit coupling takes the ground state's density of states at the Fermi level from 0.91 to 0.68 per eV per atom. So large a change may come from a sharp peak, and is then unreliable."]}, "run_times": {"this_property": ["r²SCAN+rVV10 single point with electric field gradients, 2 runs (28 atoms): 26 s (54 k-points) and 51 s (5×5×5 k-mesh) on 16 vCPUs (Intel Xeon).", "r²SCAN+rVV10 single point (28 atoms, 5×5×5 k-mesh): 61 s on 16 vCPUs (Intel Xeon).", "Together these used 37 vCPU-minutes."]}}